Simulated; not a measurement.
{"formula": "Na3PO3Se", "space_group": "R3c", "property": "relaxed structure and formation energy", "method": {"name": "r²SCAN", "program": "dft", "known_error": "On oxides and halides in our tests, it missed measured formation enthalpies by 0.07 eV per atom and volumes by 1% on average. Its competing phases and elements may have used any of our builds. Put on one zero, their energies agreed within 0.13 meV per atom in nine of ten, but about one magnetic run in fifty ended in another state."}, "notes": ["A learned potential took the relaxation's first steps, and DFT finished it. No distortion of lower symmetry was looked for, except any that an order of spins or orbitals brings, so the crystal may be unstable against one.", "The hull is built from a list of measured and predicted phases of these elements, in the same method. Most of those were relaxed by a learned potential and then loosely by DFT, which in a few left the potential's cell as it was.", "Our list of phases has no other structure of this formula, so none was compared.", "The gap in r²SCAN is typically 20 to 30% too narrow, by our tests."], "structure": {"cell": {"a": 8.524, "c": 11.911}, "sites": [["Na", "18b", 0.0051, 0.3224, 0], ["P", "6a", 0, 0, 0.2903], ["O", "18b", 0.1597, 0.4954, 0.4938], ["Se", "6a", 0, 0, 0.101]], "relaxed_in": "r²SCAN", "before_relaxation": {"source": "a calculated one, made by putting other elements into a structure from the Materials Project or the Crystallography Open Database and relaxing it with the learned potential PET-OMat", "space_group": "R3c", "cell": {"a": 8.656, "c": 12.071}, "sites": [["Na", "18b", 0.0035, 0.3209, 0], ["P", "6a", 0, 0, 0.2902], ["O", "18b", 0.1622, 0.4948, 0.4938], ["Se", "6a", 0, 0, 0.1024]]}}, "values": {"formation_energy_eV_per_atom": -2.028, "energy_above_hull_meV_per_atom": 0, "cohesive_energy_eV_per_atom": 4.24, "band_gap_eV": 4.3, "gap_is_direct": false, "least_direct_gap_eV": 4.35, "density_g_per_cm3": 3.02, "volume_Å3_per_atom": 15.62, "magnetic_order": "none", "dimensions_of_bonding": 3, "is_polar": true, "nearest_neighbours_Å": {"P–O": 1.53, "P–Se": 2.25, "Na–O": 2.41}, "neighbours": {"Na": "4 O (2 at 2.41, 1 at 2.44 and 1 at 2.53 Å) and 2 Se at 2.98 and 3.03 Å", "P": "3 O at 1.53 Å and 1 Se at 2.25 Å", "O": "1 P at 1.53 Å and 4 Na (2 at 2.41, 1 at 2.44 and 1 at 2.53 Å)", "Se": "1 P at 2.25 Å and 6 Na (3 at 2.98 and 3 at 3.03 Å)"}, "shortest_distances_of_other_pairs_Å": {"Na–P": 2.91, "Na–Na": 3.38}, "lowest_mixture_of_other_formulas": [{"formula": "Na4P2O7", "space_group": "P2_12_12_1", "share_of_atoms": 0.65, "formation_energy_eV_per_atom": -2.422, "structure_is_from": "the Materials Project"}, {"formula": "Na3POSe3", "space_group": "Cmc2_1", "share_of_atoms": 0.2, "formation_energy_eV_per_atom": -1.285, "structure_is_by_analogy": true}, {"formula": "Na2Se", "space_group": "Fm-3m", "share_of_atoms": 0.15, "formation_energy_eV_per_atom": -1.266, "structure_is_from": "the Materials Project"}], "energy_above_that_mixture_meV_per_atom": -7}, "notes_on_the_results": {"notes": ["Through its 4 O and 2 Se, Na shares edges with 6 Na and 2 P, and corners with 10 Na (Na–O/Se–Na 105 to 176°) and 2 P. Through its 3 O and 1 Se, P shares edges with 6 Na, and corners with 6 Na.", "The formation energy is relative to bcc Na, black P (measured enthalpies usually start from red P or else from white P, which lies higher), O₂ molecules and trigonal Se.", "The relaxed crystal is itself among the listed phases, one built by analogy with a form of Na₃PO₃S.", "No moments survive from a start with parallel spins.", "The band gap is indirect, from a point near k = (0.26, 0.26, 0) to Γ. The least direct gap lies at Γ. Here k is in the reciprocal axes of the conventional cell."]}, "run_times": {"relaxation_and_ground_state": ["The learned potential PET-MAD, first guess at the structure, which DFT may not use (16 atoms): 13 s on 4 vCPUs (AMD EPYC).", "r²SCAN single point, 2 runs (16 atoms): 29 s (50 k-points, spin-polarised) and 32 s (175 k-points) on 4 vCPUs (Intel Xeon).", "r²SCAN relaxation (16 atoms, 50 k-points, 5 steps): 28 s on 4 vCPUs (Intel Xeon).", "r²SCAN single point with band energies, 3 runs (16 atoms, 50 k-points): from 12 s (bands at 11 k-points) to 49 s (bands at 43 k-points) on 4 vCPUs (Intel Xeon), summing to 78 s.", "Together these used 12 vCPU-minutes."]}}